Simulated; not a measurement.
{"formula": "LaCuOS", "space_group": "P4/nmm", "property": "the band gap in LAK, TASK, mTASK or HLE17, semilocal stand-ins for a hybrid", "method": {"name": "a meta-GGA made for gaps, starting from the crystal as relaxed in r²SCAN", "program": "VASP 6.6.1", "settings": {"functional": "LAK"}, "run_in": "LAK", "in_general": "Each meta-GGA is self-consistent on the ground state's structure and magnetic order, without spin–orbit coupling. In our tests against measured gaps, mean errors for s–p semiconductors and wide-gap insulators were: TASK +0.1 and −0.5 eV, mTASK +0.4 and +0.5, LAK −0.2 and −2.4, HLE17 −0.3 and −1.7, and r²SCAN −0.6 and −2.5. All were low for oxides with empty d shells, and TASK averaged −0.7 in oxides and fluorides. VASP gives the levels, and our own scripts find the band edges. Any check in GPAW calls Libxc through a wrapper of our own for LAK and HLE17, and makes some of its PAW files afresh."}, "structure": {"origin_choice": 2, "cell": {"a": 3.98, "c": 8.536}, "sites": [["La", "2c", 0.25, 0.25, 0.3515], ["Cu", "2a", 0.75, 0.25, 0], ["O", "2b", 0.75, 0.25, 0.5], ["S", "2c", 0.25, 0.25, 0.8419]], "relaxed_in": "r²SCAN", "starting_structure": "a measured one from the Crystallography Open Database"}, "values": {"band_gap_in_LAK_in_eV": 2.11, "excess_of_the_least_direct_gap_over_the_band_gap_in_LAK_in_eV": 0}, "notes_on_the_results": {"notes": ["Band gap in LAK, by VASP, on the structure that r²SCAN gave: 2.11 eV, direct, at Γ.", "Band gap in r²SCAN itself, by our DFT code in the ground state: 1.93 eV, direct, at Γ."]}, "run_times": {"this_calculation": ["VASP, LAK ground state and band-edge search (8 atoms, 64 k-points): 2.7 min on 16 vCPUs (AMD EPYC)."]}}